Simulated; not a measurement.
{"step": "Al(C2H5)2* + RhCl(PF3)2* → Al(C2H5)2Cl* + Rh(PF3)2*", "face": "RhAl(110)", "about": "Part of a network of reactions for the thermal atomic layer deposition of RhAl on itself. The slab was cut from the crystal at rev-vdW-DF2's lattice (a = 2.990 Å), and is 6.4 Å thick, with its lowest 50% of atoms held and Al and Rh outermost. In rev-vdW-DF2 it had the lowest surface energy of 8 endings of 5 low-index faces that aren't polar, each in its smallest cell, at chemical potentials midway between those of the film's equilibria with its two neighbouring solids. In rev-vdW-DF2's tests of this slab with Cl, CO and an adatom, a finer k-mesh than the energies' moved an energy of adsorption by up to 0.04 eV (2.3%), a wider cell (where the site was the same) by 0.009 eV (0.5%), and more held layers by 0.06 eV (3.7%), where the percentages are of those energies' mean size.", "method": "Plane-wave PAW DFT in our DFT code. rev-vdW-DF2 made the structures and vibrations, from starts that learned potentials proposed, and r²SCAN+rVV10, optB88-vdW and RPBE are single points on those structures. optB88-vdW is close kin to rev-vdW-DF2, so their agreement shows little, and RPBE has no dispersion, so it binds large fragments too weakly. A star marks what is adsorbed. Each fragment is alone in its cell on a clean face, where a film that grows is crowded and rough. Energies are electronic, with no zero-point energy unless they say so. The slab is Al56Rh56, with its lowest 56 atoms held, in a cell of 1.77 nm² by 25 Å, with a dipole correction. Its k-mesh is 2×2 shifted for structures and 2×2 shifted for energies, which are extrapolated from a Gaussian smearing of 0.2 eV. Each energy had a search for lower electronic states. rev-vdW-DF2's also tested for a magnet, and the other methods have spin only where it found one. Wavenumbers are with the slab held still, so by the reduced mass the stretch of a bond to one of its atoms is too low, by up to about half where that atom is much the lighter. Reactants and products are each at their lowest found, and apart, from runs that aren't among those timed here. For a metal complex that any cycle doses, a whole silane, H2, O2, O3 and N2O, that is only among the forms in which it lands from the gas. Atoms count as bonded within 1.22 times the sum of their covalent radii plus 0.1 Å, and hollows of different stacking aren't told apart.", "search": "The learned potential PET-MAD began 36 scans and 80 guesses with the bonds half made, and refined the lowest. Another learned potential climbed from 32 copies of the lowest tops. DFT tried 2 of the lowest paths, and a lower one may exist. Moves between sites and conformers are taken to be faster than the step. One calculator jumped between all these structures, which is the likely cause of any warning on its trajectory's energy.", "known_errors": ["Against 15 barriers of small molecules on Ru, Rh, Ir and NiAl, derived from measurements (three are those of functionals that match molecular beams, one of them RPBE), the mean absolute error was 0.41 eV (46% of the mean size) in rev-vdW-DF2, 0.50 (55%) in r²SCAN+rVV10, 0.35 (39%) in optB88-vdW and 0.16 (18%) in RPBE. On average rev-vdW-DF2 put the 7 from the gas 0.56 eV (77%) too low, the 5 splittings on the surface 0.29 eV (31%) too low and the 3 recombinations 0.28 eV (22%) too high. In rev-vdW-DF2, 29 differences between them of over 0.2 eV (0.87 on average) were 58% off, and 86% had the right sign. So rev-vdW-DF2 missed our pass mark (0.2 eV and 25%, with differences under 50% off and 85% right in sign). RPBE met it. Trends between faces are barely tested. No measured case had a halogen, a precursor or a large ligand, or was on Mo or a silicide.", "In all 26 whole reactions that were checked against tabulated enthalpies (of metal halides, carbonyls and RuO₄), all four methods put the way from the gaseous precursor to the film too far uphill, by a mean 1.6 to 1.9 eV a molecule (47% to 57% of the mean size). Their spread doesn't show this error, and how it's shared among the steps is unknown.", "A random 162 steps were searched again on PET-MAD alone, about three times as hard and from another seed. In rev-vdW-DF2 its top was over 0.1 eV lower (about 14% of a typical barrier) in 24, and that much higher in 11. Only 10 of the lower ones were converged saddles that lead to the products, and those were at most 0.5 eV lower.", "As a test of the program alone, VASP made r²SCAN+rVV10 single points on the same structures for 1099 steps of smaller fragments without spin. Its barriers differed from our DFT code's by a mean 0.004 eV (0.6% of their mean size), and by at most 0.03."], "outcome": "On the lowest proposed path DFT couldn't converge this step's saddle, so the barrier is only an estimate, which may be too high or too low. The top is no stationary point: DFT relaxed it with its reacting coordinates held where PET-MAD's path was highest, and with springs on any other bond within the adsorbate that was about to part. Its distances from the slab were held too, as a first relaxation slid away from that point or was otherwise unsound. ", "reaction_energy_eV": {"rev-vdW-DF2": -0.93, "r²SCAN+rVV10": -0.89, "optB88-vdW": -0.99, "RPBE": -0.93, "range": "0.10 eV, 11% of their mean size (0.10 eV without RPBE)", "signs": "agree"}, "in_rev-vdW-DF2": {"apart": {"Al(C2H5)2*": "Al to 2 Al and 2 Rh; C to 1 Rh", "RhCl(PF3)2*": "Rh to 2 Al and 2 Rh; Cl to 1 Rh", "Al(C2H5)2Cl*": "Al to 2 Al and 2 Rh; C to 1 Rh; Cl to 1 Al", "Rh(PF3)2*": "Rh to 2 Al and 2 Rh"}, "at_the_top": {"bonds_to_the_slab_Å": {"Al1–Rh(s)": [2.52, 2.75], "Al1–Al(s)": [2.97, 3.02], "Rh16–Al(s)": [2.53, 2.99], "Rh16–Rh(s)": [2.69, 2.69], "Cl17–Al(s)": [2.3]}, "own_bonds_Å": {"Al1–C2": 2.01, "C2–C5": 1.53, "Al1–C9": 2.02, "C9–C12": 1.52, "Rh16–Cl17": 2.6, "Rh16–P19": 2.17, "F18–P19": 1.58, "P19–F20": 1.59, "P19–F21": 1.58, "Rh16–P23": 2.17, "F22–P23": 1.59, "P23–F24": 1.58, "P23–F25": 1.59}, "bader_charge_e": -0.59, "bader_charges_e": {"Al1": 1.98, "C2": -0.65, "C5": 0.03, "C9": -0.63, "C12": 0.01, "Rh16": -0.44, "Cl17": -0.71, "F18": -0.79, "P19": 2.39, "F20": -0.82, "F21": -0.81, "F22": -0.81, "P23": 2.38, "F24": -0.79, "F25": -0.81}, "work_function_eV": {"clean": 5.02, "with_it": 5.27}, "d_band_centre_of_the_bonded_atoms_when_clean_eV": -1.62, "largest_move_of_a_slab_atom_Å": 0.3, "wavenumbers_cm-1": "11i 23 27 31 36 41 51 57 66 71 76 78 83 96 106 122 123 130 151 168 170 182 190 208 214 225 231 258 267 286 310 335 346 349 361 483 486 497 508 544 583 765 775 781 798 803 838 882 891 913 932 975 999 1113 1144 1206 1211 1338 1355 1359 1378 1397 1430 1442 1448 2729 2866 2896 2899 2925 2930 2941 2966 2983 3002", "structure_Å": "Al1 0.00 0.00 2.05; C2 0.19 -1.75 3.02; H3 -0.83 -2.18 3.01; H4 0.80 -2.48 2.46; C5 0.71 -1.65 4.46; H6 0.06 -1.02 5.09; H7 0.76 -2.64 4.94; H8 1.72 -1.21 4.49; C9 -0.33 1.50 3.35; H10 0.68 1.82 3.64; H11 -0.74 0.95 4.22; C12 -1.22 2.71 3.07; H13 -1.21 3.44 3.90; H14 -0.89 3.29 2.18; H15 -2.27 2.42 2.90; Rh16 4.91 -2.12 2.02; Cl17 3.52 0.00 2.60; F18 6.63 -1.86 4.75; P19 6.65 -1.61 3.20; F20 8.07 -2.29 2.93; F21 7.16 -0.10 3.24; F22 4.58 -5.19 3.07; P23 4.02 -3.71 3.20; F24 4.12 -3.61 4.78; F25 2.48 -4.11 3.14; Al(s) 1.07 -1.86 -0.01; Al(s) -1.42 1.60 -0.08; Rh(s) 1.00 0.72 -0.15; Rh(s) -1.38 -0.97 -0.12; Al(s) 3.46 -0.14 0.30; Al(s) 5.96 -3.58 0.23; Rh(s) 3.46 -2.71 -0.17; Rh(s) 5.93 -0.94 -0.17"}}, "notes": ["Whatever has over nine atoms other than H is in a wider cell than the rest. Each energy is taken against its own cell's clean slab."], "run_times": ["a search for a fragment's poses with the learned potential PET-MAD (127 atoms): 776 s on 16 vCPUs (Intel Xeon).", "a search for a step's saddles with the learned potential PET-MAD (137 atoms): 2,656 s on 16 vCPUs (AMD EPYC).", "rev-vdW-DF2 search for a saddle and its ends in our DFT code, with the learned potential PET-MAD choosing the steps (137 atoms): 2,194 s on 16 vCPUs (Intel Xeon).", "rev-vdW-DF2 relaxation of a slab in our DFT code (112 atoms): 67 s on 16 vCPUs (AMD EPYC).", "rev-vdW-DF2 single point on a slab in our DFT code, with a search for lower electronic states, 3 runs (112 to 137 atoms): 44 to 529 s each on 16 vCPUs (AMD EPYC, Intel Xeon).", "r²SCAN+rVV10 single point on a slab in our DFT code, with a search for lower electronic states, 2 runs (112 to 137 atoms): 207 to 250 s each on 16 vCPUs (AMD EPYC).", "optB88-vdW single point on a slab in our DFT code, with a search for lower electronic states, 2 runs (112 to 137 atoms): 54 to 58 s each on 16 vCPUs (AMD EPYC).", "RPBE single point on a slab in our DFT code, with a search for lower electronic states, 2 runs (112 to 137 atoms): 45 to 47 s each on 16 vCPUs (AMD EPYC).", "searches for saddles and their ends with a learned potential, and not DFT (137 atoms): 34 s on one shared H100.", "rev-vdW-DF2 relaxation of a held top in our DFT code, with the learned potential PET-MAD choosing the steps (137 atoms): 104 s on 16 vCPUs (AMD EPYC).", "rev-vdW-DF2 force constants of an adsorbate by finite differences in our DFT code, 5 runs (137 atoms): 795 to 1,911 s each on 16 vCPUs (AMD EPYC, Intel Xeon)."]}